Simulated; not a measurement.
{"formula": "KScSe2", "space_group": "R-3m", "property": "spin–orbit splittings at the band edges", "method": {"name": "r²SCAN with spin–orbit coupling", "program": "dft", "known_error": "In our tests on 11 semiconductors with no atom heavier than tellurium, r²SCAN's split-off energies were typically 5% under the measured ones (in Carrier and Wei, arXiv:cond-mat/0403409), while its gaps are usually too narrow, and its spin splittings have had only one test against measurement (Sakano et al., arXiv:1205.3005)."}, "notes": ["The bands, and so the gap, were made self-consistent with spin–orbit coupling, with no atom moved.", "The crystal has an inversion, which with time reversal keeps every level twofold, so no band's spins are split.", "Coordinates of k are in the reciprocal axes of the conventional cell.", "The remaining notes are on the crystal's structure and ground state.", "The gap in r²SCAN+rVV10 is typically 20 to 30% too narrow, by our tests."], "caution": "Some of these results are doubtful; see the notes after them.", "structure": {"cell": {"a": 3.975, "c": 22.521}, "sites": [["K", "3a", 0, 0, 0], ["Sc", "3b", 0, 0, 0.5], ["Se", "6c", 0, 0, 0.2325]], "relaxed_in": "r²SCAN+rVV10", "starting_structure": "a calculated one, made by putting other elements into a structure from the Materials Project or the Crystallography Open Database and relaxing it with the learned potential PET-OMat"}, "values": {"r²SCAN_gap_without_the_coupling_eV": 1.72, "r²SCAN_gap_with_the_coupling_eV": 1.58, "valence_top_at": "Γ", "conduction_bottom_at": "zone-boundary point k = (0, 0.5, 1)", "valence_spin_splitting_meV": 0, "valence_spin_splitting_coefficient_α_eV_Å": 0, "conduction_spin_splitting_meV": 0, "conduction_spin_splitting_coefficient_α_eV_Å": 0}, "ground_state": {"method": "r²SCAN+rVV10", "program": "dft", "energy_above_hull_meV_per_atom": 0, "magnetic_order": "none"}, "notes_on_the_results": {"notes": ["Without the coupling, the valence edge at Γ has three levels within 487 meV. With it, the second pair of levels there lies 200 meV lower than the first, and the third 712 meV lower. The closest fit to one threefold level has a split-off energy of 411 meV. That doesn't count as a value, since levels so far apart may be unrelated, and fit by chance.", "Without the coupling, the conduction edge isn't a threefold level that lies clear of the other bands, so it gets no split-off energy."]}, "run_times": {"this_property": ["r²SCAN single point, 2 runs (4 atoms): 4 s (100 k-points) and 4 s (400 k-points) on 4 vCPUs (AMD EPYC).", "r²SCAN single point with band energies, 2 runs (4 atoms, 100 k-points): 4 s (bands at 80 k-points) and 4 s (bands at 26 k-points) on 4 vCPUs (AMD EPYC).", "r²SCAN+SOC single point with band energies (4 atoms, 100 k-points, with a search for the band edges over many further k-points): 8 s on 16 vCPUs (AMD EPYC).", "Together these used 3.2 vCPU-minutes."]}}